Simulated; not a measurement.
{"formula": "Na2MgNpSe4", "space_group": "P2/m", "property": "refractive index and optical absorption", "method": {"name": "r²SCAN by independent particles, moved to HSE06's gap, without excitons, local fields, phonons or spin–orbit coupling", "program": "dft", "known_error": "We have no test on magnets, and in our tests on 54 other crystals with direct gaps over 1.2 eV, it missed the refractive index measured below the gap by 3% on average."}, "notes": ["In a magnet one shift for all transitions is crude, and those within an ion's own shell, which colour many such crystals, are missing. With Np, spin–orbit coupling could lower the edge by anything from almost nothing to about 1.2 eV, and no value from this spectrum is corrected for that. If p, d or f levels of Np form a band edge, spin–orbit coupling mixes them, which can brighten a weak or forbidden transition, though not one that parity forbids, and can shrink the spread between polarisations. r²SCAN misplaces the f levels of Np, so the transitions from or to them are unreliable.", "Spin–orbit coupling, which is left out, splits a partly filled f shell, and may change the gap and this spectrum markedly.", "The onsets share the error of HSE06's gap. We have no test on such magnets, and in our tests on four magnetic dioxides of actinides HSE06 missed the measured gap by 0.3 eV on average.", "The remaining notes are on the crystal's structure and ground state.", "A partly filled 5f shell has several states in r²SCAN, and a calculation can end in one that is up to 0.1 eV per atom above the lowest, with another gap and another ranking of the magnetic orders.", "The ground state's moments on neptunium are the spins alone, without the orbital moments that spin–orbit coupling brings. The real moments on neptunium, and their order, may be quite different, or they may vanish.", "r²SCAN puts the filled 5f levels of neptunium too high and the empty ones too low, so the real gap may be much wider than r²SCAN's.", "r²SCAN can choose the wrong magnetic order, or give one to a crystal that really has none."], "caution": "Some of these results are doubtful; see the notes after them.", "values": {"refractive_index_at_long_wavelengths": 2.38, "electronic_permittivity": 5.67, "refractive_index_at_589_nm": 2.63, "refractive_index_at_589_nm_by_polarisation": {"at 35° from c": 2.45, "along b": 2.7, "at 16° from a": 2.74}, "birefringence_at_long_wavelengths": 0.202, "birefringence_at_589_nm": 0.287, "abbe_number": null, "onset_of_direct_absorption_at_1_per_μm_eV": 2.23, "onset_above_band_gap_eV": 0.19, "onset_of_direct_absorption_at_10_per_μm_eV": 2.78, "direct_absorption_at_589_nm_per_μm": 0.018, "efficiency_of_an_ideal_solar_cell_0.5_μm_thick_by_direct_absorption_percent": 16.1}, "structure": {"cell": {"a": 6.945, "b": 4.109, "c": 7.29, "beta": 108.64}, "sites": [["Na", "1a", 0, 0, 0], ["Na", "1e", 0.5, 0.5, 0], ["Mg", "1f", 0, 0.5, 0.5], ["Np", "1g", 0.5, 0, 0.5], ["Se", "2m", 0.2374, 0, 0.7204], ["Se", "2n", 0.2531, 0.5, 0.2693]], "relaxed_in": "r²SCAN", "starting_structure": "a calculated one from the Alexandria database"}, "ground_state": {"method": "r²SCAN", "program": "dft", "energy_above_hull_meV_per_atom": 15, "magnetic_order": "antiferromagnetic"}, "notes_on_the_results": {"notes": ["Every transition is moved up by 0.85 eV, which makes the least direct gap 2.08 eV, as in HSE06. The band gap in HSE06 is 2.04 eV, and without phonons nothing is absorbed between the two.", "The transition across r²SCAN's least direct gap is forbidden or nearly so: its Kane energy 2|p|²/m is under 0.01 eV. The first transition at that point whose mean Kane energy is 1 eV or more lies 2.02 eV higher.", "Some polarisation reaches 1 per μm at 2.20 eV, and at 2.35 eV all of them do, a spread of 0.15 eV. The first polarisation lies at 4° from c and the last at 30° from a, 74° apart.", "Up to 9 eV, the mean ε₂, smoothed by 0.1 eV, has peaks of 5.6 at 5.0 eV and 7.4 at 7.6 eV.", "Light of 589 nm lies above the direct gap, so the index there is the real part of a complex one, which we haven't tested and which can change fast with the wavelength. The mean index rises by 0.1857 from 656 to 486 nm, for an Abbe number of 8.8, which doesn't count, since the crystal absorbs at or near those wavelengths.", "Sunlight (AM1.5G) offers 13.8 mA/cm² above the band gap of 2.04 eV, of which a film 500 nm thick on a mirror, with no reflection at its front, absorbs 10.1. With only the radiative loss of a perfect absorber with that gap, a film's efficiency would be 16.1%."]}, "run_times": {"this_property": ["HSE06 single point with band energies, 2 runs (16 atoms, 18 k-points, bands at 9 k-points, spin-polarised): 13 to 16 min each on 16 vCPUs (Intel Xeon).", "PBEsol+U single point, 2 runs (16 atoms, 8 k-points, spin-polarised): 15 s to 2.5 min each on 4 vCPUs (Intel Xeon).", "PBEsol+U search for the lowest filling of the orbitals (16 atoms, 8 k-points, spin-polarised, light settings): 2.7 min on 4 vCPUs (Intel Xeon).", "r²SCAN single point with independent-particle optics, 2 runs (16 atoms, 100 k-points, spin-polarised): 4.5 min (1 k-point for the optics, 48 empty bands) and 19 min (97 empty bands, k·p interpolation between the k-points) on 16 vCPUs (Intel Xeon).", "Together these used 14 vCPU-hours."]}}